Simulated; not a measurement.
{"formula": "RaSiAs2", "space_group": "I-42d", "property": "spin–orbit splittings at the band edges", "method": {"name": "r²SCAN with spin–orbit coupling", "program": "dft", "known_error": "In our tests on 11 semiconductors with no atom heavier than tellurium, r²SCAN's split-off energies were typically 5% under the measured ones (in Carrier and Wei, arXiv:cond-mat/0403409), while its gaps are usually too narrow, and its spin splittings have had only one test against measurement (Sakano et al., arXiv:1205.3005)."}, "notes": ["The bands, and so the gap, were made self-consistent with spin–orbit coupling, with no atom moved.", "Coordinates of k are in the reciprocal axes of the conventional cell.", "The remaining notes are on the crystal's structure and ground state.", "Nearly all the compounds of Ra from which the hull is built are copies of like elements' compounds, so a missing competing phase is likelier than usual."], "caution": "The crystal's structure or ground state is in some doubt; see the notes after the results.", "values": {"r²SCAN_gap_without_the_coupling_eV": 0.9, "r²SCAN_gap_with_the_coupling_eV": 0.88, "valence_top_at": "near k = (0.03, 0, 0)", "conduction_bottom_at": "Γ", "valence_spin_splitting_meV": 13, "valence_spin_splitting_coefficient_α_eV_Å": 0.27, "conduction_spin_splitting_meV": 0, "conduction_spin_splitting_coefficient_α_eV_Å": "under 0.05"}, "structure": {"cell": {"a": 7.439, "c": 8.077}, "sites": [["Ra", "4a", 0, 0, 0], ["Si", "4b", 0, 0, 0.5], ["As", "8d", 0.3552, 0.25, 0.125]], "relaxed_in": "r²SCAN+rVV10", "starting_structure": "a guess, made by putting other elements into another crystal's structure, with its cell estimated from like compounds, by learned potentials and a fit to DFT's volumes"}, "ground_state": {"method": "r²SCAN+rVV10", "program": "dft", "energy_above_hull_meV_per_atom": 8, "magnetic_order": "none"}, "notes_on_the_results": {"notes": ["Without the coupling, neither edge is a threefold level that lies clear of the other bands, so no split-off energy is given.", "Spins at the valence edge: the band's two branches lie 13 meV apart. The edge lies 0.024 Å⁻¹ from Γ, where time reversal makes them meet, and 3.2 meV higher than the band there. Near Γ they part by 2αk, with a linear coefficient α of 0.27 eV Å across [0 0 1] and next to nothing along it. The spins turn the opposite way to k as k goes round the point, in Dresselhaus's pattern. Their component along any one axis makes up at most 50% of their squared length, with each direction of k weighted by its splitting squared. Rashba's pattern makes up 0% of the spins' squared length, with the same weights.", "Spins at the conduction edge: the band's two branches lie within 1 meV of each other. Near Γ they have no splitting that is linear in k, or one with a coefficient under 0.05 eV Å. The fit gives about 0.039, which is too small to be resolved here.", "The remaining notes are on the crystal's structure and ground state.", "At its size, the gap in r²SCAN+rVV10 is typically 20 to 40% too narrow, by our tests, and can be under half the real one."]}, "run_times": {"this_property": ["r²SCAN single point, 2 runs (8 atoms): 12 s (45 k-points) and 31 s (192 k-points) on 4 vCPUs (Intel Xeon).", "r²SCAN single point with band energies, 2 runs (8 atoms, 5×5×5 k-mesh): 21 s (bands at 3 k-points) and 49 s (bands at 59 k-points) on 4 vCPUs (Intel Xeon).", "r²SCAN+SOC single point with band energies (8 atoms, 4×4×4 k-mesh, with a search for the band edges over many further k-points): 4.5 min on 16 vCPUs (Intel Xeon).", "Together these used 80 vCPU-minutes."]}}